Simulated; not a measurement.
{"formula": "MgCoGeO4", "space_group": "Imma", "property": "band gap", "method": {"name": "HSE06, without phonons or spin–orbit coupling", "program": "dft", "known_error": "In our tests on 44 magnetic insulators of 3d metals, HSE06 missed the measured gap, mostly an edge of absorption, by 0.7 eV on average, and was usually too wide."}, "notes": ["Whether the gap is direct is judged in the zone of the magnetic cell, which is twice as large as the crystal's primitive cell and folds its bands.", "Excitations within a partly filled d shell can absorb light far below this gap.", "The remaining notes are on the crystal's structure and ground state.", "r²SCAN+U can choose the wrong magnetic order, or give one to a crystal that really has none."], "structure": {"cell": {"a": 5.84, "b": 5.854, "c": 8.58}, "sites": [["Mg", "4e", 0, 0.25, 0.611], ["Co", "4a", 0, 0, 0], ["Ge", "4c", 0.25, 0.25, 0.25], ["O", "8h", 0, 0.0278, 0.2499], ["O", "8i", 0.2409, 0.25, 0.0339]], "relaxed_in": "r²SCAN+U (U = 2.3 eV on Co)", "starting_structure": "a calculated one from the Alexandria database"}, "values": {"band_gap_eV": 3.19, "gap_type": "direct", "least_direct_gap_eV": 3.19, "sizes_of_the_largest_moments_within_atomic_spheres_μB": {"Co": 2.6}}, "ground_state": {"method": "r²SCAN+U", "program": "dft", "energy_above_hull_meV_per_atom": 38, "band_gap_eV": 2.27, "magnetic_order": "antiferromagnetic"}, "run_times": {"this_property": ["HSE06 single point with band energies (28 atoms, 24 k-points, bands at 4 k-points, spin-polarised): 62 s on 16 vCPUs (AMD EPYC)."]}}